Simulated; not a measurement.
{"material": "amorphous SiO₂/largely crystalline HfO₂ with an oxide layer of 50% U and 50% Zr", "family": "dipole layers between amorphous silica and largely crystalline hafnia", "design": {"dopant": "U", "codopant": "Zr", "share": 50}, "added_cations_1e14_per_cm2": {"U": 3.63, "Zr": 3.63}, "method": "Learned potentials made this structure. NEP89 quenched the two films, and PET-MAD relaxed them, and then, with every mass set to 25 u, melted the middle of the stack at 5000 K, held it at 3200 K for 4.5 ps, cooled it to 1400 K in 9 ps and then to 100 K, and relaxed it. r²SCAN at 500 eV (PAW, Γ point, dipole correction) then relaxed it for up to 12 steps, towards 0.12 eV/Å. Atoms tagged 0 stayed where the potentials put them, and those tagged 2 moved as one body. The undoped stacks' and crystalline oxides' values were calculated beforehand in the DFT code, with the same PAW files. A threshold shift is the vacuum step of a blank, which is the same stack with a layer of HfO₂, less this stack's.", "check_against_measurements": "This method missed its check: for six elements, differences between mean shifts were 0.32 V off, where 0.25 was allowed and predicting no change gives 0.44. That supports a large change's direction, and not its size. The other quantities are unchecked. No measured shift was compared for U. No measured shift was compared for Zr.", "limits": "There is no silicon channel, gate metal or fixed charge, and the layer was put at the interface by hand. The potentials have no explicit long-range electrostatics. PET-MAD's energies favour large dipoles more than r²SCAN's do, so it probably exaggerates differences between layers. The slab's free faces can set its gap. The melt's height is fixed by an assumed volume for each oxide, which the added thickness mostly repeats.", "note": "This is one small glass. Its step scatters from glass to glass by 0.6 to 1.2 V, depending on the layer, so only the mean of many is a prediction. A state's shares are as the DFT code divides it among the atoms, and another division would give other shares.", "zero_of_the_shifts": "The blank only adds HfO₂ to HfO₂, which should shift nothing, yet its vacuum step lies 0.26 ± 0.05 V from that of the stack with no layer, for an unknown cause. So the zero of these shifts is unsure by about that much, and those from the blank were mostly more negative than the measured ones. This layer's mean shift is negative from the blank and positive from the stack with no layer, so the calculation doesn't show which way it moves a threshold.", "threshold_shift_of_all_cells_V": {"mean": -0.184, "standard_error": 0.067, "cells": 123, "mean_from_the_stack_with_no_layer": 0.084}, "r2SCAN": {"vacuum_step_hafnia_less_silica_eV": -0.794, "slab_gap_eV": 1.833, "highest_filled_state_shares": {"Si": 0.0, "O": 0.93, "Hf": 0.05, "U": 0.01, "Zr": 0.01}, "lowest_empty_state_shares": {"Si": 0.0, "O": 0.1, "Hf": 0.0, "U": 0.9, "Zr": 0.0}, "threshold_shift_V": 0.173, "largest_force_left_eV_per_angstrom": 0.103, "dopants": {"U": {"effective_coordination_number": 3.36, "oxygen_bond_angstrom": 1.938, "share_of_its_oxygens_on_Si": 0.0, "share_of_its_oxygens_on_Hf": 0.47}, "Zr": {"effective_coordination_number": 5.0, "oxygen_bond_angstrom": 2.071, "share_of_its_oxygens_on_Si": 0.24, "share_of_its_oxygens_on_Hf": 0.67}}, "Si_O_Si_bridges": 42, "oxygens_on_one_Si": 12, "O_O_bonds": 0}, "structure_from_the_learned_potentials": {"cell_angstrom": [10.5, 10.5, 30.0], "elements": "Si O O Si Si O O O O Si O O O Si O Si O Si O O O O Si O Si Si Si Si O O Si O O O Si Si Si Si O O O O Si O O O Si O O O O O O O O Si O O O O O O O O O Si O Si O Si O Si O O O Hf O O Hf O Hf Hf Hf O O Hf Hf O Hf O O O Hf O Hf O O O O O Hf Hf O O Hf O Hf O O O O O O Hf Hf O O Hf O O O O O Hf O Hf O O O Hf O Hf O O O Hf Hf O O Hf O O O O O O U O O O O O Zr U O O Zr O Zr O U O O Zr O O U O O O O O", "tags": "0111101011101010110111000111001100110100100001010011111111011110001000012122112121212112222112111121222122111121111221221211222222122112121121211111111111111111111111111111", "positions_angstrom": [[6.169, 8.598, 8.483], [7.766, 1.141, 15.307], [10.019, 3.254, 9.617], [8.132, 0.885, 11.447], [8.073, 3.792, 12.344], [3.147, 6.063, 6.724], [1.592, 4.223, 11.178], [7.966, 6.501, 5.981], [5.522, 8.385, 9.948], [7.56, 6.658, 12.004], [7.287, 5.061, 11.693], [3.481, 0.656, 8.144], [1.907, 1.348, 15.512], [1.668, 5.991, 7.414], [6.25, 7.577, 12.214], [1.436, 3.488, 6.115], [1.732, 7.65, 11.248], [3.622, 10.188, 13.024], [7.749, 8.847, 8.675], [4.303, 7.575, 16.012], [4.977, 1.302, 10.184], [0.785, 3.856, 16.293], [9.06, 3.06, 6.461], [9.16, 4.525, 7.105], [2.323, 1.757, 8.332], [0.068, 4.287, 10.729], [2.667, 4.396, 12.38], [0.852, 7.14, 10.042], [2.502, 4.258, 5.102], [5.231, 5.897, 5.324], [8.864, 7.905, 9.359], [9.712, 3.96, 12.101], [0.892, 1.212, 8.853], [1.892, 6.64, 8.894], [6.004, 8.96, 11.408], [9.1, 0.86, 14.397], [6.396, 6.218, 6.468], [2.161, 7.338, 12.769], [6.425, 4.864, 7.405], [9.197, 1.808, 7.494], [9.5, 2.281, 17.666], [5.918, 7.503, 7.324], [6.14, 3.351, 6.828], [2.119, 2.193, 6.779], [5.834, 2.175, 7.898], [2.843, 2.559, 9.646], [3.899, 4.96, 5.751], [4.929, 9.769, 12.224], [10.445, 3.09, 5.52], [4.702, 3.563, 6.079], [2.785, 8.783, 13.21], [3.067, 0.924, 12.044], [10.402, 5.853, 10.383], [9.02, 0.691, 12.791], [7.355, 7.102, 16.382], [3.699, 2.025, 10.958], [3.863, 3.423, 11.807], [8.99, 0.899, 10.058], [7.493, 2.953, 5.946], [3.081, 5.963, 12.639], [8.257, 7.34, 10.731], [10.376, 8.412, 9.677], [1.718, 8.618, 16.025], [9.209, 6.753, 8.312], [0.376, 6.528, 6.494], [5.028, 0.92, 8.562], [7.21, 10.068, 11.286], [9.854, 1.72, 8.976], [5.696, 10.062, 8.062], [9.309, 6.097, 6.864], [1.32, 4.409, 7.475], [4.58, 6.006, 16.153], [7.353, 10.138, 23.08], [7.619, 5.858, 19.13], [2.099, 2.403, 24.846], [5.603, 3.774, 23.371], [9.624, 9.9, 14.963], [5.532, 5.5, 14.915], [3.855, 6.358, 24.473], [0.142, 5.921, 18.64], [2.103, 3.773, 23.373], [1.925, 9.967, 19.406], [9.102, 9.025, 23.373], [5.231, 1.165, 20.213], [5.605, 5.213, 24.897], [7.464, 5.71, 14.956], [0.335, 7.184, 20.83], [7.351, 7.613, 22.889], [0.355, 6.36, 24.473], [0.35, 7.612, 22.889], [9.102, 7.654, 24.846], [5.693, 3.563, 21.217], [5.837, 4.824, 19.226], [5.604, 10.463, 24.896], [7.527, 2.571, 16.944], [9.067, 3.108, 21.126], [5.531, 9.754, 17.359], [2.076, 3.526, 21.351], [2.1, 7.653, 24.848], [8.006, 4.459, 16.579], [2.102, 9.024, 23.375], [7.354, 6.359, 24.472], [3.847, 7.612, 22.89], [7.426, 8.518, 19.157], [0.353, 1.11, 24.471], [0.353, 10.137, 23.083], [7.252, 2.223, 20.729], [3.289, 5.001, 16.133], [2.379, 1.203, 20.306], [3.849, 8.961, 19.433], [0.349, 2.361, 22.887], [5.341, 5.589, 17.536], [10.44, 0.524, 20.358], [9.22, 9.764, 19.331], [7.49, 7.247, 20.772], [9.103, 10.463, 24.897], [3.846, 2.361, 22.887], [5.777, 9.86, 19.477], [0.354, 4.889, 23.084], [2.103, 10.462, 24.897], [1.031, 3.358, 18.955], [5.6, 2.404, 24.842], [2.102, 8.788, 21.281], [3.813, 2.542, 20.748], [2.106, 5.211, 24.898], [3.853, 1.11, 24.471], [9.1, 2.404, 24.842], [3.853, 4.888, 23.083], [5.6, 7.654, 24.845], [9.103, 3.775, 23.371], [2.134, 6.216, 20.629], [7.354, 1.111, 24.47], [3.852, 10.137, 23.083], [9.808, 6.005, 15.572], [1.862, 3.916, 13.732], [5.602, 9.025, 23.372], [3.751, 7.489, 20.795], [7.348, 2.364, 22.886], [5.674, 8.786, 21.237], [0.064, 8.066, 15.325], [9.104, 5.213, 24.897], [7.028, 3.092, 18.901], [7.354, 4.89, 23.081], [0.295, 0.072, 17.949], [2.954, 2.747, 17.32], [0.398, 8.523, 19.359], [7.398, 9.397, 16.277], [0.907, 7.034, 13.738], [10.041, 2.149, 14.763], [8.332, 6.7, 13.412], [7.521, 2.404, 11.694], [9.167, 6.202, 21.122], [0.448, 2.368, 20.766], [0.683, 1.743, 16.885], [9.439, 8.192, 17.086], [5.47, 6.321, 20.555], [3.567, 9.414, 16.241], [5.608, 2.498, 16.631], [0.017, 4.221, 14.563], [6.744, 9.02, 14.657], [2.03, 4.981, 18.482], [8.157, 3.953, 13.965], [8.056, 0.064, 17.654], [8.893, 6.253, 17.596], [2.875, 6.566, 18.228], [9.059, 8.737, 21.198], [3.78, 2.839, 15.658], [4.641, 2.876, 14.113], [7.634, 0.4, 20.144], [2.827, 0.032, 17.703], [3.88, 4.046, 19.373], [3.922, 0.096, 14.575]]}, "structure_after_r2SCAN": {"cell_angstrom": [10.5, 10.5, 30.0], "elements": "Si O O Si Si O O O O Si O O O Si O Si O Si O O O O Si O Si Si Si Si O O Si O O O Si Si Si Si O O O O Si O O O Si O O O O O O O O Si O O O O O O O O O Si O Si O Si O Si O O O Hf O O Hf O Hf Hf Hf O O Hf Hf O Hf O O O Hf O Hf O O O O O Hf Hf O O Hf O Hf O O O O O O Hf Hf O O Hf O O O O O Hf O Hf O O O Hf O Hf O O O Hf Hf O O Hf O O O O O O U O O O O O Zr U O O Zr O Zr O U O O Zr O O U O O O O O", "tags": "0111101011101010110111000111001100110100100001010011111111011110001000012122112121212112222112111121222122111121111221221211222222122112121121211111111111111111111111111111", "positions_angstrom": [[6.169, 8.598, 8.483], [7.839, 0.728, 15.259], [10.015, 3.257, 9.583], [8.204, 0.707, 11.421], [8.134, 3.607, 12.299], [3.147, 6.063, 6.724], [1.633, 4.188, 11.123], [7.966, 6.501, 5.981], [5.52, 8.316, 9.932], [7.544, 6.486, 11.991], [7.304, 4.874, 11.692], [3.481, 0.656, 8.144], [1.97, 0.994, 15.363], [1.668, 5.991, 7.414], [6.238, 7.421, 12.194], [1.436, 3.488, 6.115], [1.844, 7.654, 11.186], [3.735, 10.082, 13.029], [7.749, 8.847, 8.675], [4.366, 7.074, 15.975], [5.004, 1.262, 10.187], [0.912, 3.424, 16.295], [9.06, 3.06, 6.461], [9.16, 4.525, 7.105], [2.323, 1.757, 8.332], [0.1, 4.26, 10.71], [2.677, 4.324, 12.355], [0.862, 7.134, 10.057], [2.502, 4.258, 5.102], [5.231, 5.897, 5.324], [8.832, 7.868, 9.384], [9.758, 3.84, 12.058], [0.892, 1.212, 8.853], [1.892, 6.64, 8.894], [6.052, 8.821, 11.394], [9.179, 0.503, 14.357], [6.396, 6.218, 6.468], [2.228, 7.276, 12.701], [6.425, 4.864, 7.405], [9.197, 1.808, 7.494], [9.627, 1.823, 17.646], [5.918, 7.503, 7.324], [6.14, 3.351, 6.828], [2.119, 2.193, 6.779], [5.834, 2.175, 7.898], [2.86, 2.505, 9.677], [3.899, 4.96, 5.751], [5.037, 9.705, 12.211], [10.445, 3.09, 5.52], [4.702, 3.563, 6.079], [2.926, 8.663, 13.217], [3.139, 0.826, 12.081], [10.43, 5.837, 10.421], [9.103, 0.444, 12.746], [7.513, 6.712, 16.362], [3.727, 1.952, 10.981], [3.882, 3.343, 11.837], [9.04, 0.82, 10.03], [7.493, 2.953, 5.946], [3.109, 5.881, 12.622], [8.196, 7.192, 10.696], [10.331, 8.379, 9.763], [1.872, 8.227, 15.93], [9.209, 6.753, 8.312], [0.376, 6.528, 6.494], [5.028, 0.92, 8.562], [7.294, 9.888, 11.242], [9.854, 1.72, 8.976], [5.696, 10.062, 8.062], [9.309, 6.097, 6.864], [1.32, 4.409, 7.475], [4.706, 5.523, 16.138], [7.611, 9.576, 23.016], [7.833, 5.349, 19.068], [2.357, 1.84, 24.781], [5.861, 3.212, 23.306], [9.722, 9.545, 14.893], [5.653, 5.095, 14.865], [4.113, 5.796, 24.409], [0.349, 5.442, 18.501], [2.361, 3.21, 23.308], [2.161, 9.444, 19.343], [9.36, 8.462, 23.309], [5.499, 0.653, 20.165], [5.864, 4.65, 24.832], [7.553, 5.368, 14.911], [0.571, 6.694, 20.758], [7.609, 7.05, 22.824], [0.613, 5.797, 24.409], [0.608, 7.049, 22.824], [9.361, 7.092, 24.782], [5.933, 3.047, 21.145], [6.038, 4.32, 19.164], [5.863, 9.9, 24.831], [7.712, 2.175, 16.881], [9.33, 2.56, 21.058], [5.683, 9.248, 17.327], [2.331, 2.981, 21.284], [2.358, 7.09, 24.784], [8.212, 4.076, 16.506], [2.36, 8.461, 23.31], [7.613, 5.797, 24.408], [4.106, 7.049, 22.825], [7.657, 8.003, 19.077], [0.611, 0.548, 24.406], [0.611, 9.575, 23.018], [7.508, 1.705, 20.658], [3.459, 4.458, 16.142], [2.643, 0.68, 20.221], [4.093, 8.444, 19.404], [0.607, 1.799, 22.822], [5.53, 5.153, 17.496], [10.729, -0.03, 20.244], [9.448, 9.252, 19.206], [7.738, 6.731, 20.711], [9.361, 9.9, 24.832], [4.104, 1.799, 22.823], [6.024, 9.352, 19.445], [0.613, 4.326, 23.019], [2.362, 9.899, 24.833], [1.228, 2.854, 18.904], [5.858, 1.842, 24.777], [2.326, 8.24, 21.212], [4.064, 2.023, 20.679], [2.364, 4.649, 24.834], [4.111, 0.548, 24.407], [9.358, 1.842, 24.778], [4.111, 4.325, 23.018], [5.859, 7.091, 24.78], [9.361, 3.213, 23.306], [2.362, 5.682, 20.524], [7.612, 0.548, 24.405], [4.11, 9.575, 23.019], [9.985, 5.672, 15.49], [1.847, 3.796, 13.665], [5.86, 8.463, 23.308], [3.987, 6.958, 20.733], [7.606, 1.801, 22.822], [5.933, 8.253, 21.176], [0.193, 7.74, 15.286], [9.362, 4.65, 24.832], [7.243, 2.607, 18.839], [7.612, 4.328, 23.016], [0.492, -0.384, 17.817], [3.103, 2.156, 17.258], [0.643, 8.011, 19.25], [7.519, 8.969, 16.27], [0.901, 7.002, 13.557], [10.097, 1.791, 14.78], [8.313, 6.49, 13.404], [7.583, 2.212, 11.681], [9.418, 5.684, 21.022], [0.71, 1.816, 20.707], [0.819, 1.327, 16.839], [9.555, 7.858, 17.091], [5.698, 5.798, 20.501], [3.763, 8.954, 16.131], [5.78, 2.104, 16.59], [0.068, 3.858, 14.584], [6.641, 8.657, 14.74], [2.236, 4.474, 18.408], [8.257, 3.652, 13.922], [8.146, -0.335, 17.649], [9.068, 5.838, 17.566], [3.034, 6.073, 18.146], [9.32, 8.203, 21.102], [3.945, 2.285, 15.598], [4.793, 2.501, 14.064], [7.903, -0.127, 20.129], [3.041, -0.517, 17.622], [4.095, 3.523, 19.279], [4.096, -0.096, 14.596]]}, "run_times": ["melt and quench of 2 cells with the learned potential PET-MAD, 64 runs (172 atoms): 4,223 to 6,069 s each on 4 vCPUs (AMD EPYC).", "r²SCAN relaxation, 127 runs (172 atoms): 439 to 5,403 s each on 16 vCPUs (AMD EPYC, Intel Xeon).", "HSE06 single point, 4 runs (172 atoms): 706 to 1,193 s each on 16 vCPUs (AMD EPYC, Intel Xeon)."]}